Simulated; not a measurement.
{"formula": "MoC0.733P0.267", "space_group": "P-6m2", "property": "random alloy", "of": {"alloy": "MoC1-xPx", "x": 0.267}, "method": {"name": "r²SCAN on a special quasirandom cell of 60 atoms, at 0 K and without the entropy of mixing", "program": "The DFT code, and icet 4.0 for the arrangement", "known_error": "We have no test on such alloys, and in our tests on eight alloys of two metals, the mixing energy missed the measured or fitted one by 17 meV per atom on average, and by 48 in Cu–Au."}, "notes": ["Neither end member was found to have moments, and the cell was calculated without spin.", "The distances are means over each shared site's 6 nearest atoms.", "The formation energy is relative to bcc Mo, graphite and black P (measured enthalpies usually start from red P or else from white P, which lies higher).", "Our list of phases has no other structure of this formula, so none was compared."], "values": {"mixing_energy_meV_per_atom": 142.3, "interaction_parameter_eV_per_shared_site": 1.456, "formation_energy_eV_per_atom": -0.163, "density_g_per_cm3": 8.2, "volume_Å3_per_atom": 11.45, "volume_above_vegards_law_percent": 0.9, "mean_nearest_neighbour_distances_Å": {"Mo–C": 2.24, "Mo–P": 2.36}}, "structure": {"cell": {"a": 3.008, "c": 2.921}, "sites": [["Mo", "1a", 0, 0, 0], [{"C": 0.733, "P": 0.267}, "1d", "1/3", "2/3", 0.5]], "relaxed_in": "r²SCAN", "starting_structure": "one between the relaxed MoC and MoP, both begun in the structure of MoC, which is a calculated one from the Materials Project"}, "ground_state": {"method": "r²SCAN", "program": "dft", "energy_above_hull_meV_per_atom": 142}, "notes_on_the_results": {"notes": ["The mixing energy takes the end members on the cell's own k-points, and would be 142.3 meV per atom with them on their usual meshes. In our tests on small cells of metals, the k-points left errors of up to 4 meV per atom in the mixing energy.", "The structure is the supercell's average, in MoC's symmetry, and the atoms lie up to 0.20 Å from its sites. A learned potential took the relaxation's first steps, and DFT finished it."]}, "run_times": {"this_property": ["r²SCAN single point, 10 runs (2 atoms): from 4 s (8×8×8 k-mesh, spin-polarised) to 43 s (4,500 k-points) on 4 vCPUs (AMD EPYC), summing to 2.1 min.", "r²SCAN single point (60 atoms, 150 k-points): 3.5 min on 16 vCPUs (AMD EPYC).", "r²SCAN relaxation, 4 runs (2 atoms): from 8 s (5,202 k-points, 6 steps) to 18 s (21×21×21 k-mesh, 5 steps) on 4 vCPUs (AMD EPYC), summing to 54 s.", "r²SCAN relaxation (60 atoms, 4×4×4 k-mesh, 5 steps): 2.6 min on 16 vCPUs (AMD EPYC).", "r²SCAN single point with band energies, 2 runs (2 atoms): 8 s (14×14×14 k-mesh, bands at 642 k-points) and 8 s (12×12×12 k-mesh, bands at 502 k-points) on 4 vCPUs (AMD EPYC).", "The learned potential PET-MAD, first guess at the structure, which DFT may not use (2 atoms): 12 s on 4 vCPUs (AMD EPYC).", "The learned potential PET-MAD, relaxations of the shaken end members, with the choice of their supercell (60 atoms): 37 s on 4 vCPUs (AMD EPYC).", "icet and the learned potential PET-MAD, search for a special quasirandom structure, and its relaxation to start DFT from (60 atoms): 36 s on 4 vCPUs (AMD EPYC).", "Together these used 2.0 vCPU-hours.", "Its runs, timed or not, include those on its pure end members."]}}